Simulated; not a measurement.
{"formula": "CaRuF5", "space_group": "P2_1/c", "property": "band gap", "method": {"name": "HSE06, without phonons or spin–orbit coupling", "program": "dft", "known_error": "In our one test on a magnet of a 4d or 5d metal HSE06's gap was about 2 eV wider than the measured one, and in 44 magnetic insulators of 3d metals it missed by 0.7 eV on average."}, "notes": ["Excitations within a partly filled d shell can absorb light far below this gap.", "An atomic sphere holds only a third to three quarters of a 4d or 5d ion's spin.", "Coordinates of k are in the reciprocal axes of the conventional cell.", "The remaining notes are on the crystal's structure and ground state.", "r²SCAN can choose the wrong magnetic order, or give one to a crystal that really has none."], "caution": "The crystal's structure or ground state is in some doubt; see the notes after the results.", "values": {"band_gap_eV": 2.84, "gap_type": "direct", "valence_top_at": "zone-boundary point k = (0.5, 0, 0)", "conduction_bottom_at": "zone-boundary point k = (0.5, 0, 0)", "least_direct_gap_eV": 2.84, "sizes_of_the_largest_moments_within_atomic_spheres_μB": {"Ru": 0.64}}, "structure": {"cell": {"a": 5.458, "b": 10.388, "c": 7.608, "beta": 109.69}, "sites": [["Ca", "4e", 0.0371, 0.0204, 0.2573], ["Ru", "4e", 0.388, 0.2467, 0.6017], ["F", "4e", 0.0913, 0.1211, 0.5558], ["F", "4e", 0.1398, 0.1091, -0.0015], ["F", "4e", 0.3169, 0.6389, 0.3593], ["F", "4e", 0.3744, 0.1781, 0.3475], ["F", "4e", 0.3818, 0.6027, 0.7937]], "relaxed_in": "r²SCAN", "starting_structure": "a guess, made by putting other elements into another crystal's structure, and relaxing or resizing it with learned potentials"}, "ground_state": {"method": "r²SCAN", "program": "dft", "energy_above_hull_meV_per_atom": 38, "band_gap_eV": 0.97, "magnetic_order": "antiferromagnetic", "kind_of_order_is_decided_in_this_method": false}, "notes_on_the_results": {"notes": ["The conduction bands are as low at Γ, to within 0.01 eV.", "The remaining notes are on the crystal's structure and ground state.", "The magnetic order is undecided, since the lowest states are too close to rank with confidence.", "The gap depends on the order: in r²SCAN and on the same k-points, another state, with a net moment of 0.5 μB per formula unit, has a gap that is 0.13 eV narrower.", "The ground state leaves out spin–orbit coupling, which is strong on Ru, and can change or remove the moments, and with them the order and any gap."]}, "run_times": {"this_property": ["HSE06 single point with band energies (28 atoms, 24 k-points, bands at 7 k-points, spin-polarised): 2.5 min on 16 vCPUs (AMD EPYC)."]}}